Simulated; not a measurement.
{"formula": "Co12P7", "space_group": "P-6", "property": "surface energy and work function", "of": {"face": "(1 0 -1 0)", "terminations": ["Co, with P at 0.53 Å and Co at 0.94 Å beneath it as cut", "P, with Co at 0.25 Å, Co at 0.71 Å, P at 0.95 Å and Co at 1.13 Å beneath it as cut"]}, "method": {"name": "r²SCAN on a slab", "program": "dft"}, "notes": ["The cut breaks 28.8 Co–Co (2.58 to 2.79 Å) and 28.8 Co–P (2.13 to 2.48 Å) bonds per nm², for the two new faces together.", "The slab's two sides differ, so its energy and stress are their means, and any pair of numbers is in the order of the terminations.", "The slab is bare and stoichiometric. A learned potential (PET-OMat) chose its cut and starting positions, from which r²SCAN relaxed it, with its middle held.", "The remaining notes are on the crystal's structure and ground state.", "r²SCAN puts the magnetic metals Cr, Fe and Co too low in energy beside many of their compounds, so one that has been made can seem unstable, most of all where that element is among its competing phases.", "r²SCAN can give a metal moments that are too large, or that the real one lacks, and can choose the wrong order."], "caution": "Some of these results are doubtful; see the notes after them.", "structure": {"cell": {"a": 8.349, "c": 3.326}, "sites": [["Co", "3j", 0.0097, 0.265, 0], ["Co", "3j", 0.1332, 0.6314, 0], ["Co", "3k", 0.192, 0.1928, 0.5], ["Co", "3k", 0.5276, 0.1351, 0.5], ["P", "1a", 0, 0, 0], ["P", "3j", 0.4421, 0.2806, 0], ["P", "3k", 0.1579, 0.4477, 0.5]], "relaxed_in": "r²SCAN", "starting_structure": "a calculated one from the Open Quantum Materials Database", "slab": {"atoms": 76, "thickness_A": 14.5, "surface_cell": {"a": 6.65, "b": 8.35, "gamma": 90.0}}}, "values": {"mean_surface_energy_J_per_m2": null, "work_function_eV": null}, "ground_state": {"method": "r²SCAN", "program": "dft", "energy_above_hull_meV_per_atom": 71, "magnetic_order": "antiferromagnetic"}, "notes_on_the_results": {"notes": ["Those differ slightly, which adds to the error of any difference between the runs, and can by itself fail a check.", "The slab, or the cell that it's set against, may not have kept the crystal's state of spins and orbitals. So its figures are unreliable, and none is given as a value."], "on_the_method": {"known_error": "None applies, since it gives no value."}}, "run_times": {"this_property": ["The learned potential PET-OMat, first guess at the structure, which DFT may not use (38 atoms): 9 s on 4 vCPUs (Intel Xeon).", "The learned potential PET-OMat, screening and relaxations of candidate slabs, 2 runs (at most 96 atoms): 55 s (1 face) and 1.7 min (2 faces) on 16 vCPUs (Intel Xeon).", "r²SCAN relaxation in a fixed cell (76 atoms, 30 k-points, spin-polarised, cell with vacuum, 6 steps): 2.4 h on 16 vCPUs (AMD EPYC).", "r²SCAN single point, 5 runs (spin-polarised): from 83 s (38 atoms, 490 k-points) to 13 min (76 atoms, 63 k-points, cell with vacuum) on 16 vCPUs (AMD EPYC), summing to 31 min.", "r²SCAN relaxation in a fixed cell, 2 runs (76 atoms, spin-polarised, cell with vacuum): 4.3 min (25 k-points, 6 steps) and 29 min (30 k-points, 14 steps) on 16 vCPUs (AMD EPYC).", "Together these used 57 vCPU-hours.", "These runs were for 3 cuts of its faces together."]}}